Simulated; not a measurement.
{"subject": "A step of wet etching: the Si–Si bond of Si(OH)₂–Si on an edge of a ten-atom cage cut from silicon and capped with H, as on a (100) face, attacked in water by OH⁻, with 3 further water molecules", "context": "The cluster is a free molecule that stands for one site of silicon, with no lattice to hold it. The etchant is met in TMAH, KOH and ammonia baths. Clusters and etchants are crossed systematically, so this needn't be a workable etch, and one step's rate isn't a film's etch rate.", "cluster_smiles": "O[Si:1]1(O)[SiH]2[SiH2][SiH]3[SiH2][SiH]([SiH2]2)[SiH2][SiH:2]1[SiH2]3", "etchant_smiles": "[OH-:3]", "numbered_atoms": "1 is the centre, 2 leaves it, and 3 or an atom like it attacks. Protons on N, O, S and halogens are free to move, so the names are of the starting forms.", "total_charge": -1, "method": {"search": "A learned potential (OrbMol-v2), with a correction for the solvent that we fitted to DFT, searched at random for the complexes, intermediates and saddles, with protons passing directly or by way of the other molecules. It kept only paths on which the named etchant breaks the named bond, though a water may bind the centre too, and which leave the cluster's other bonds whole. So an attack by another of the molecules, on another bond or on a capping group may be faster. Most of that search ran on a quicker network that we taught to copy the potential, which then refined the lowest. All structures are closed shells, so no path by way of radicals, or of the solid's own electrons and holes, was searched.", "structures_and_vibrations": "B3LYP-D4 in PySCF, in a C-PCM continuum of water with SMD's radii (but at least 2 Å for metals), then converged the lowest candidates, followed each saddle downhill to both its ends by relaxations in short steps, and gave the vibrations, by differences of its forces. Its basis is def2-SVP on H to F, and def2-TZVP on heavier atoms without the main groups' f functions, with diffuse functions on N, chalcogens and halogens. Every structure, vibration and energy here is from DFT or beyond. ", "energies": "Final energies are single points by PySCF, in the def2-TZVPD basis with density fitting, in SMD's continuum of water at 25 °C, with SMD18's radii for Br and I and at least 2 Å for each metal. Elements past Kr have def2's scalar-relativistic core potentials, and there is no other relativity, no spin–orbit coupling and no counterpoise correction. The second continuum is C-PCM, with 1.2 times the van der Waals radii (1.32 Å for H, and at least 2.4 Å for metals) and no surface tensions. The values in a vacuum are on the same structures. There most ions with two or more negative charges don't bind their last electrons, which only the basis holds in.", "charges_and_bond_orders": "Charges, Wiberg's bond orders (both in intrinsic atomic orbitals) and frontier levels are ωB97M-V's in SMD. Atoms are numbered by their lines in that point's own structure, and angles are in degrees.", "free_energies": "A free energy adds to each method's energy the zero-point and thermal terms of a rigid rotor and harmonic oscillator, with Grimme's free-rotor entropy for soft modes, at 1 mol/L. Each state is the lowest arrangement that was found for it, with no symmetry number or entropy of conformers, so values are for one bond. Changes of conformer and of hydrogen bonds, the moves of protons away from an intermediate's centre or within the reactants' and products' complexes, and a metal's uptake of water are all taken to be fast.", "barriers_and_rates": "The barrier is the largest rise in free energy along the path, from the separate reactants, their complex, or any intermediate that is reached before that rise's top. B3LYP-D4, with estimated thermal terms, judges which minima off the path are so reached. But where such a minimum seemed deep enough to raise the barrier, and its way in lay within about 30 kJ/mol of that top, ωB97M-V at 25 °C settles it for all methods. Every method's barrier is along the path that is lowest by ωB97M-V, which needn't be its own lowest. Rates are Eyring's, with no tunnelling or recrossing. The continuum is that of pure water at 25 °C at every temperature, which is a rough stand-in for a hot or concentrated bath, and its own entropy is counted in the energy. Bringing molecules together costs a gas's entropy here, so a barrier from the separate reactants probably grows too fast with temperature, by roughly 15 kJ/mol in 100 K, and these rates give no reliable activation energy."}, "known_errors": "These calculations missed their check against measurements, in every method. On 31 measured rates of molecules in water, ωB97M-V's barriers are 13 kJ/mol (17%) off on average, which is over a hundredfold in rate. It orders 49 of 53 clearly different pairs of molecules' rates rightly, but its differences are about as far off as the measured ones are large. Against 19 etch rates of Si, Ge and their compounds, each taken as one site's barrier, it's 27 kJ/mol (30%) off, and orders only 16 of 21 clear pairs rightly, so it doesn't predict selectivities. Its 22 activation energies are 30 kJ/mol (51%) too low on average. No molecule tested an oxidation, fluoride's attack on Si, or any bond of Si or Ge but Si–O, and nothing tested HfO₂, ZrO₂, a low-k film or any III–V compound but AlN. For Si–Si and Si–H bonds, ωB97M-V's barriers are 4 kJ/mol (5%) off on average against five etch rates of silicon, in baths with no oxidant. Water's own path also runs in such a bath, so a barrier above water's doesn't mean that this etchant slows the step. In our own tests, three new searches in place of the one, with an earlier and less thorough way of following them up, moved 102 barriers by 4 kJ/mol (6%) on average, 13 of them by over 10, and by at most 26. Converging and vibrating the structures again in a triple-zeta basis on every atom moved 21 smaller cases' barriers by 1.2 kJ/mol (1.4%) on average, and by at most 4. The forces leave out the grid's response. Adding it, on a finer grid, moved 34 structures' free energies by 0.3 kJ/mol on average (0.4% of a typical barrier), and by at most 3.", "separate_reactants": {"about": "The zero of every level is the cluster alone at 1 mol/L, and the etchant together with its waters at 1 mol/L, each in the continuum.", "cluster": {"centre": "Si2", "centre's_charge": 1.12, "centre's_neighbours": [{"atoms": "Si2–Si11", "group": "SiH(Si)(Si), which leaves", "length_ang": 2.355, "bond_order": 0.9, "charge": -0.06}, {"atoms": "Si2–O1", "group": "OH", "length_ang": 1.664, "bond_order": 0.76, "charge": -0.9, "hydrogen_bonds_accepted": 0, "angle_from_the_leaving_atom": 111}, {"atoms": "Si2–O3", "group": "OH", "length_ang": 1.664, "bond_order": 0.76, "charge": -0.9, "hydrogen_bonds_accepted": 0, "angle_from_the_leaving_atom": 110}, {"atoms": "Si2–Si4", "group": "SiH(Si)(Si)", "length_ang": 2.343, "bond_order": 0.94, "charge": -0.01, "angle_from_the_leaving_atom": 112}], "highest_filled_eV": -8.979, "lowest_empty_eV": 0.361}, "etchant_with_its_waters": {"molecules": "OH⁻ + 3 H₂O", "highest_filled_eV": -9.85}}, "mechanism": "associative: the centre takes a new group, and the bond breaks afterwards", "lowest_path_found": [{"point": "the reactants' complex", "molecules": "Si₁₀H₁₅O₂⁻ + 4 H₂O", "free_energy_at_25_C_kJ_per_mol": {"ωB97M-V": -23.7, "PBE0-D3(BJ)": -25.3, "r²SCAN-D4": -29.4, "LC-ωPBE-D3(BJ)": -18.1, "ωB97M-V in C-PCM": -24.3}, "energy_without_thermal_terms_by_ωB97M-V_kJ_per_mol": -93.6, "centre": "Si2", "centre's_charge": 1.15, "centre's_neighbours": [{"atoms": "Si2–Si11", "group": "SiH(Si)(Si), which leaves", "length_ang": 2.375, "bond_order": 0.85, "charge": -0.09}, {"atoms": "Si2–O1", "group": "O", "length_ang": 1.607, "bond_order": 0.93, "charge": -1.02, "hydrogen_bonds_accepted": 3, "angle_from_the_leaving_atom": 111}, {"atoms": "Si2–O3", "group": "OH", "length_ang": 1.67, "bond_order": 0.73, "charge": -0.94, "hydrogen_bonds_accepted": 0, "angle_from_the_leaving_atom": 107}, {"atoms": "Si2–Si4", "group": "SiH(Si)(Si)", "length_ang": 2.366, "bond_order": 0.88, "charge": -0.05, "angle_from_the_leaving_atom": 108}], "imaginary_modes_counted_as_real_per_cm": ["22i"]}, {"point": "saddle 1", "what": "Between the two ends of its descents, Si2–O14 forms.", "unstable_mode_per_cm": "193i", "that_mode_mostly_changes": ["Si2–O14"], "free_energy_at_25_C_kJ_per_mol": {"ωB97M-V": 37.4, "PBE0-D3(BJ)": 41.7, "r²SCAN-D4": 33.2, "LC-ωPBE-D3(BJ)": 47.6, "ωB97M-V in C-PCM": 29.6}, "energy_without_thermal_terms_by_ωB97M-V_kJ_per_mol": -41.1, "centre": "Si2", "centre's_charge": 1.15, "centre's_neighbours": [{"atoms": "Si2–Si11", "group": "SiH(Si)(Si), which leaves", "length_ang": 2.355, "bond_order": 0.89, "charge": -0.03}, {"atoms": "Si2–O1", "group": "OH", "length_ang": 1.673, "bond_order": 0.73, "charge": -0.89, "hydrogen_bonds_accepted": 1, "angle_from_the_leaving_atom": 115}, {"atoms": "Si2–O3", "group": "OH", "length_ang": 1.673, "bond_order": 0.74, "charge": -0.9, "hydrogen_bonds_accepted": 0, "angle_from_the_leaving_atom": 120}, {"atoms": "Si2–Si4", "group": "SiH(Si)(Si)", "length_ang": 2.394, "bond_order": 0.84, "charge": -0.06, "angle_from_the_leaving_atom": 105}, {"atoms": "Si2–O14", "group": "OH", "length_ang": 2.367, "bond_order": 0.2, "charge": -0.9, "hydrogen_bonds_accepted": 2, "angle_from_the_leaving_atom": 83}]}, {"point": "intermediate 1", "what": "an adduct", "molecules": "Si₁₀H₁₇O₃⁻ + 3 H₂O", "free_energy_at_25_C_kJ_per_mol": {"ωB97M-V": -0.3, "PBE0-D3(BJ)": 9.4, "r²SCAN-D4": 0.5, "LC-ωPBE-D3(BJ)": 18.4, "ωB97M-V in C-PCM": -4.2}, "energy_without_thermal_terms_by_ωB97M-V_kJ_per_mol": -84.5, "centre": "Si2", "centre's_charge": 1.29, "centre's_neighbours": [{"atoms": "Si2–Si11", "group": "SiH(Si)(Si), which leaves", "length_ang": 2.385, "bond_order": 0.82, "charge": -0.09}, {"atoms": "Si2–O1", "group": "OH", "length_ang": 1.686, "bond_order": 0.7, "charge": -0.92, "hydrogen_bonds_accepted": 0, "angle_from_the_leaving_atom": 120}, {"atoms": "Si2–O3", "group": "OH", "length_ang": 1.702, "bond_order": 0.69, "charge": -0.91, "hydrogen_bonds_accepted": 0, "angle_from_the_leaving_atom": 119}, {"atoms": "Si2–Si4", "group": "SiH(Si)(Si)", "length_ang": 2.505, "bond_order": 0.69, "charge": -0.12, "angle_from_the_leaving_atom": 96}, {"atoms": "Si2–O14", "group": "OH", "length_ang": 1.828, "bond_order": 0.48, "charge": -0.85, "hydrogen_bonds_accepted": 2, "angle_from_the_leaving_atom": 90}]}, {"point": "saddle 2", "what": "Between the two ends of its descents, Si2–Si11 breaks.", "unstable_mode_per_cm": "65i", "that_mode_mostly_changes": ["Si2–Si11"], "free_energy_at_25_C_kJ_per_mol": {"ωB97M-V": -4.9, "PBE0-D3(BJ)": 6.6, "r²SCAN-D4": 2.6, "LC-ωPBE-D3(BJ)": 19.3, "ωB97M-V in C-PCM": -6.5}, "energy_without_thermal_terms_by_ωB97M-V_kJ_per_mol": -77.8, "note": "By ωB97M-V, with the thermal terms, it lies under a neighbouring minimum, and so is no barrier from that side.", "centre": "Si2", "centre's_charge": 1.43, "centre's_neighbours": [{"atoms": "Si2–Si11", "group": "SiH(Si)(Si), which leaves", "length_ang": 2.999, "bond_order": 0.32, "charge": -0.33}, {"atoms": "Si2–O1", "group": "OH", "length_ang": 1.677, "bond_order": 0.71, "charge": -0.87, "hydrogen_bonds_accepted": 1, "angle_from_the_leaving_atom": 85}, {"atoms": "Si2–O3", "group": "OH", "length_ang": 1.728, "bond_order": 0.6, "charge": -0.86, "hydrogen_bonds_accepted": 2, "angle_from_the_leaving_atom": 172}, {"atoms": "Si2–Si4", "group": "SiH(Si)(Si)", "length_ang": 2.335, "bond_order": 0.89, "charge": -0.04, "angle_from_the_leaving_atom": 86}, {"atoms": "Si2–O14", "group": "OH", "length_ang": 1.667, "bond_order": 0.72, "charge": -0.9, "hydrogen_bonds_accepted": 0, "angle_from_the_leaving_atom": 77}]}, {"point": "intermediate 2", "what": "an intermediate with the bond broken and a new group on the centre", "molecules": "Si₁₀H₁₇O₃⁻ + 3 H₂O", "free_energy_at_25_C_kJ_per_mol": {"ωB97M-V": -42.0, "PBE0-D3(BJ)": -34.3, "r²SCAN-D4": -42.7, "LC-ωPBE-D3(BJ)": -15.0, "ωB97M-V in C-PCM": -49.2}, "energy_without_thermal_terms_by_ωB97M-V_kJ_per_mol": -118.6, "centre": "Si2", "centre's_charge": 1.58, "centre's_neighbours": [{"atoms": "Si2–Si11", "group": "SiH(Si)(Si), which leaves", "length_ang": 4.265, "bond_order": 0, "charge": -0.43}, {"atoms": "Si2–O1", "group": "OH", "length_ang": 1.639, "bond_order": 0.78, "charge": -0.93, "hydrogen_bonds_accepted": 0, "angle_from_the_leaving_atom": 149}, {"atoms": "Si2–O3", "group": "OH", "length_ang": 1.659, "bond_order": 0.71, "charge": -0.91, "hydrogen_bonds_accepted": 1, "angle_from_the_leaving_atom": 95}, {"atoms": "Si2–Si4", "group": "SiH(Si)(Si)", "length_ang": 2.346, "bond_order": 0.86, "charge": -0.12, "angle_from_the_leaving_atom": 80}, {"atoms": "Si2–O14", "group": "OH", "length_ang": 1.644, "bond_order": 0.76, "charge": -0.92, "hydrogen_bonds_accepted": 0, "angle_from_the_leaving_atom": 46}]}, {"point": "saddle 3", "what": "Between the two ends of its descents, H34 moves from O14 to Si11.", "unstable_mode_per_cm": "1236i", "that_mode_mostly_changes": ["O14–H34", "Si11–H34"], "free_energy_at_25_C_kJ_per_mol": {"ωB97M-V": -24.9, "PBE0-D3(BJ)": -21.5, "r²SCAN-D4": -38.6, "LC-ωPBE-D3(BJ)": -4.3, "ωB97M-V in C-PCM": -28.7}, "energy_without_thermal_terms_by_ωB97M-V_kJ_per_mol": -81.9, "centre": "Si2", "centre's_charge": 1.57, "centre's_neighbours": [{"atoms": "Si2–Si11", "group": "SiH(Si)(Si), which leaves", "length_ang": 4.218, "bond_order": 0, "charge": -0.18}, {"atoms": "Si2–O1", "group": "OH", "length_ang": 1.664, "bond_order": 0.72, "charge": -0.91, "hydrogen_bonds_accepted": 0, "angle_from_the_leaving_atom": 107}, {"atoms": "Si2–O3", "group": "OH", "length_ang": 1.648, "bond_order": 0.76, "charge": -0.94, "hydrogen_bonds_accepted": 0, "angle_from_the_leaving_atom": 145}, {"atoms": "Si2–Si4", "group": "SiH(Si)(Si)", "length_ang": 2.353, "bond_order": 0.85, "charge": -0.11, "angle_from_the_leaving_atom": 81}, {"atoms": "Si2–O14", "group": "OH", "length_ang": 1.621, "bond_order": 0.82, "charge": -0.96, "hydrogen_bonds_accepted": 2, "angle_from_the_leaving_atom": 38}], "other_changing_bonds": [{"atoms": "Si11–H34", "length_ang": 1.82, "bond_order": 0.57}, {"atoms": "O14–H34", "length_ang": 1.28, "bond_order": 0.35}]}, {"point": "the products' complex", "molecules": "Si₁₀H₁₇O₃⁻ + 3 H₂O", "free_energy_at_25_C_kJ_per_mol": {"ωB97M-V": -108.8, "PBE0-D3(BJ)": -87.6, "r²SCAN-D4": -105.9, "LC-ωPBE-D3(BJ)": -88.2, "ωB97M-V in C-PCM": -104.0}, "energy_without_thermal_terms_by_ωB97M-V_kJ_per_mol": -175.5, "centre": "Si2", "centre's_charge": 1.58, "centre's_neighbours": [{"atoms": "Si2–Si11", "group": "SiH₂(Si)(Si), which leaves", "length_ang": 6.858, "bond_order": 0, "charge": 0.21}, {"atoms": "Si2–O1", "group": "OH", "length_ang": 1.66, "bond_order": 0.72, "charge": -0.95, "hydrogen_bonds_accepted": 0}, {"atoms": "Si2–O3", "group": "O", "length_ang": 1.59, "bond_order": 0.97, "charge": -1.09, "hydrogen_bonds_accepted": 2}, {"atoms": "Si2–Si4", "group": "SiH(Si)(Si)", "length_ang": 2.359, "bond_order": 0.8, "charge": -0.12}, {"atoms": "Si2–O14", "group": "OH", "length_ang": 1.673, "bond_order": 0.7, "charge": -0.92, "hydrogen_bonds_accepted": 0}], "imaginary_modes_counted_as_real_per_cm": ["9i"]}], "barrier": {"at_25_C_kJ_per_mol": {"ωB97M-V": 61.1, "PBE0-D3(BJ)": 67.0, "r²SCAN-D4": 62.6, "LC-ωPBE-D3(BJ)": 65.7, "ωB97M-V in C-PCM": 53.9}, "range_over_the_methods_kJ_per_mol": 13.1, "that_range_as_percent_of_ωB97M-V's_barrier": 21, "by_ωB97M-V_it_runs": "from the reactants' complex to saddle 1", "its_parts_by_ωB97M-V_kJ_per_mol": {"energy_in_a_vacuum": 31.0, "the_continuum": 21.5, "zero_point_energy": 1.2, "thermal_enthalpy": -5.4, "minus_T_times_entropy": 12.8}, "the_same_rise_by_the_structures'_B3LYP-D4_kJ_per_mol": 74.8}, "rates": [{"celsius": 25, "barrier_by_ωB97M-V_kJ_per_mol": 61.1, "log10_of_the_rate_per_second_with_1_mol_per_L_of_etchant": {"ωB97M-V": 2.1, "PBE0-D3(BJ)": 1.1, "r²SCAN-D4": 1.8, "LC-ωPBE-D3(BJ)": 1.3, "ωB97M-V in C-PCM": 3.4}, "log10_of_the_dilute_rate_constant_from_the_separate_reactants_by_ωB97M-V_L_per_mol_s": 6.2}, {"celsius": 80, "barrier_by_ωB97M-V_kJ_per_mol": 63.1, "log10_of_the_rate_per_second_with_1_mol_per_L_of_etchant": {"ωB97M-V": 3.5, "PBE0-D3(BJ)": 2.7, "r²SCAN-D4": 3.3, "LC-ωPBE-D3(BJ)": 2.9, "ωB97M-V in C-PCM": 4.6}}], "net_reaction": {"about": "That bond's reaction with the neutral reagent, between separate molecules in the continuum with no explicit water, each at 1 mol/L but for water, which is pure. Against eight measured equilibria, ωB97M-V's net reactions are 28 kJ/mol (109%) too favourable for the four in which HF replaces a borate's OH, and 6 (47%) off on average for the rest.", "smiles": "O + O[Si]1(O)[SiH]2[SiH2][SiH]3[SiH2][SiH]([SiH2]2)[SiH2][SiH]1[SiH2]3 >> O[Si](O)(O)[SiH]1[SiH2][SiH]2[SiH2][SiH2][SiH2][SiH]([SiH2]2)[SiH2]1", "free_energy_at_25_C_kJ_per_mol": {"ωB97M-V": -79.0, "PBE0-D3(BJ)": -58.4, "r²SCAN-D4": -73.4, "LC-ωPBE-D3(BJ)": -63.9, "ωB97M-V in C-PCM": -79.3}, "energy_without_thermal_terms_by_ωB97M-V_kJ_per_mol": -101.0}, "other_saddles_or_held_points": {"about": "These are the structures' own B3LYP-D4 energies, with no thermal terms, above the reactants' complex. None is on the paths above.", "list": [{"between": ["intermediate 2", "an intermediate with the bond broken and a new group on the centre"], "is_a_saddle": true, "energy_kJ_per_mol": 72.3, "changing_bonds_ang": ["O–H 1.54", "O–H 1.20", "O–H 1.22", "O–H 1.03", "O–H 1.03", "O–H 1.55"]}, {"between": ["the reactants' complex", "intermediate 2"], "is_a_saddle": true, "energy_kJ_per_mol": 83.9, "changing_bonds_ang": ["Si–Si 2.41", "Si–O 2.38", "O–H 1.90"]}, {"between": ["the reactants' complex", "an intermediate with the bond broken and a new group on the centre"], "is_a_saddle": true, "energy_kJ_per_mol": 97.9, "changing_bonds_ang": ["Si–Si 3.00", "Si–O 1.90"]}]}, "starts_in_the_search": 9723, "series": ["A bond on an edge of a ten-atom cage cut from silicon and capped with H, as on a (100) face, in which what changes is the centre's groups", "Si–Si bonds of a centre with OH in cages cut from silicon, in which what changes is the site", "M(OH)₂–M′ in a ten-atom cage, as on a (100) face, in which what changes is the elements", "Si(OH)₂–Si on an edge of a ten-atom cage cut from silicon and capped with H, as on a (100) face with each etchant"], "structures_ang": {"the separate cluster": ["O 3.555 0.359 -0.351", "Si 2.045 0.842 -0.855", "O 2.138 2.064 -1.981", "Si 0.986 1.760 1.022", "Si -1.147 2.486 0.368", "Si -2.376 0.683 -0.498", "Si -2.572 -0.973 1.155", "Si -0.442 -1.725 1.794", "Si 0.789 0.082 2.650", "Si 0.649 -2.627 -0.079", "Si 0.848 -0.983 -1.741", "Si -1.282 -0.225 -2.367", "H 4.084 -0.214 -0.927", "H 2.368 1.843 -2.897", "H 1.786 2.905 1.550", "H -1.023 3.558 -0.659", "H -1.868 3.056 1.539", "H -3.735 1.155 -0.897", "H -3.371 -2.116 0.630", "H -3.288 -0.421 2.339", "H -0.577 -2.775 2.846", "H 0.098 0.624 3.853", "H 2.142 -0.377 3.068", "H -0.129 -3.788 -0.594", "H 2.000 -3.118 0.308", "H 1.570 -1.532 -2.928", "H -2.090 -1.351 -2.914", "H -1.156 0.807 -3.433"], "the reactants' complex": ["O -1.959 1.312 0.542", "Si -0.398 1.189 0.181", "O 0.340 2.658 -0.114", "Si 0.889 0.268 1.939", "Si 0.255 -1.957 2.330", "Si 0.603 -3.254 0.405", "Si 2.875 -3.174 -0.179", "Si 3.505 -0.953 -0.601", "Si 3.161 0.296 1.356", "Si 2.192 -0.110 -2.355", "Si -0.077 -0.149 -1.755", "Si -0.663 -2.388 -1.371", "O -2.873 0.692 2.954", "O -1.144 4.268 -1.759", "O -3.244 3.493 -0.203", "O -3.866 0.034 -0.813", "H -3.632 -0.905 -0.820", "H -0.116 3.248 -0.766", "H 0.708 1.045 3.204", "H -1.186 -2.019 2.712", "H 1.034 -2.539 3.459", "H 0.206 -4.668 0.670", "H 3.113 -4.011 -1.389", "H 3.704 -3.736 0.926", "H 4.948 -0.911 -0.980", "H 3.614 1.699 1.139", "H 4.003 -0.276 2.446", "H 2.447 -0.927 -3.577", "H 2.620 1.284 -2.663", "H -0.879 0.363 -2.908", "H -2.112 -2.501 -1.036", "H -0.431 -3.221 -2.586", "H -2.513 0.915 2.047", "H -1.276 3.897 -2.645", "H -1.979 4.059 -1.264", "H -3.332 4.072 0.569", "H -2.767 2.673 0.133", "H -2.645 -0.239 3.084", "H -3.124 0.476 -0.311"], "saddle 1": ["O -0.058 -1.853 1.253", "Si -0.848 -0.648 0.404", "O -2.467 -0.863 0.040", "Si -0.038 -1.293 -1.755", "Si 2.306 -1.386 -1.807", "Si 3.179 0.733 -1.311", "Si 2.478 2.243 -2.965", "Si 0.133 2.295 -3.058", "Si -0.689 0.143 -3.491", "Si -0.681 2.984 -0.971", "Si -0.006 1.525 0.742", "Si 2.341 1.446 0.759", "O -1.840 -4.008 1.853", "O -1.857 -0.266 2.511", "O -3.446 -2.196 3.251", "O 0.159 -1.031 3.883", "H 0.117 -1.670 2.207", "H -2.992 -0.685 0.840", "H -0.533 -2.662 -2.107", "H 2.817 -2.369 -0.809", "H 2.814 -1.817 -3.142", "H 4.671 0.698 -1.270", "H 3.029 1.835 -4.288", "H 3.001 3.607 -2.667", "H -0.303 3.255 -4.116", "H -2.176 0.209 -3.595", "H -0.181 -0.324 -4.813", "H -2.170 3.053 -1.018", "H -0.189 4.359 -0.673", "H -0.428 2.155 2.028", "H 2.804 0.523 1.835", "H 2.890 2.796 1.075", "H -2.456 -3.448 2.381", "H -2.861 -1.402 3.010", "H -2.145 0.648 2.646", "H -1.163 -3.365 1.557", "H -3.374 -2.286 4.212", "H 0.827 -0.329 3.911", "H -0.666 -0.605 3.455"], "intermediate 1": ["O -0.071 -2.090 0.912", "Si -1.069 -0.811 0.454", "O -2.602 -1.090 -0.230", "Si -0.139 -1.178 -1.843", "Si 2.206 -1.140 -1.990", "Si 2.968 0.983 -1.353", "Si 2.192 2.550 -2.918", "Si -0.147 2.431 -3.074", "Si -0.803 0.243 -3.592", "Si -1.043 2.926 -0.968", "Si -0.303 1.435 0.690", "Si 2.043 1.514 0.735", "O 0.044 -3.258 3.593", "O -1.759 -0.753 2.145", "O -2.738 -3.033 3.208", "O 0.092 -0.494 4.133", "H -0.095 -2.398 1.842", "H -3.325 -1.101 0.417", "H -0.499 -2.551 -2.351", "H 2.824 -2.148 -1.077", "H 2.743 -1.439 -3.353", "H 4.459 1.052 -1.285", "H 2.804 2.277 -4.250", "H 2.607 3.928 -2.523", "H -0.629 3.423 -4.083", "H -2.289 0.247 -3.760", "H -0.242 -0.130 -4.927", "H -2.533 2.893 -1.047", "H -0.672 4.319 -0.581", "H -0.735 2.067 1.982", "H 2.553 0.562 1.767", "H 2.509 2.871 1.147", "H 0.181 -2.351 3.943", "H -2.457 -2.183 2.774", "H -2.392 -0.032 2.280", "H -0.934 -3.347 3.559", "H -3.059 -3.591 2.484", "H 0.886 -0.099 3.743", "H -0.576 -0.504 3.398"], "saddle 2": ["O 0.437 1.593 -2.142", "Si 0.274 1.439 -0.481", "O 1.154 2.867 -0.067", "Si 1.562 -0.173 0.613", "Si 2.209 -1.978 -0.744", "Si 0.660 -3.733 -0.907", "Si -0.090 -4.313 1.239", "Si -1.160 -2.472 2.225", "Si 0.500 -0.861 2.592", "Si -2.744 -1.566 0.753", "Si -1.603 -0.802 -1.154", "Si -1.126 -2.874 -2.156", "O 1.082 3.411 2.687", "O -1.161 1.955 0.193", "O -0.460 4.091 -3.181", "O -0.056 5.284 -0.644", "H 0.062 0.854 -2.644", "H 2.081 2.892 -0.348", "H 2.844 0.468 1.064", "H 3.502 -2.489 -0.197", "H 2.505 -1.461 -2.113", "H 1.336 -4.913 -1.529", "H -1.041 -5.459 1.135", "H 1.044 -4.771 2.094", "H -1.737 -2.886 3.541", "H 1.541 -1.413 3.508", "H -0.066 0.345 3.268", "H -3.407 -0.444 1.488", "H -3.821 -2.589 0.555", "H -2.773 -0.318 -1.992", "H -0.627 -2.719 -3.560", "H -2.207 -3.909 -2.237", "H 0.741 2.589 3.072", "H 1.134 3.224 1.724", "H -1.118 2.834 0.604", "H -0.154 3.203 -2.906", "H -0.357 4.624 -2.363", "H 0.439 4.471 -0.384", "H 0.597 5.999 -0.607"], "intermediate 2": ["O -1.514 3.247 1.510", "Si -0.673 1.842 1.420", "O 0.749 2.066 2.244", "Si -0.227 1.310 -0.821", "Si -2.151 0.412 -1.830", "Si -2.222 -1.931 -1.887", "Si -0.258 -2.612 -2.972", "Si 1.540 -2.231 -1.517", "Si 1.752 0.083 -1.174", "Si 1.138 -3.420 0.468", "Si -0.606 -2.414 1.688", "Si -2.379 -2.944 0.230", "O -0.110 5.325 0.479", "O -1.632 0.739 2.172", "O 2.264 4.020 0.990", "O 1.885 -0.304 2.830", "H 2.651 3.616 0.198", "H 1.140 -0.886 2.545", "H 0.017 2.631 -1.481", "H -2.218 0.904 -3.238", "H -3.347 0.962 -1.130", "H -3.399 -2.306 -2.731", "H -0.327 -4.064 -3.308", "H -0.087 -1.874 -4.257", "H 2.805 -2.679 -2.177", "H 2.693 0.354 -0.049", "H 2.387 0.657 -2.397", "H 2.425 -3.401 1.235", "H 0.969 -4.851 0.052", "H -0.845 -3.519 2.703", "H -2.576 -4.401 -0.069", "H -3.697 -2.501 0.788", "H 0.796 4.937 0.575", "H -1.310 -0.202 2.116", "H -0.256 5.389 -0.477", "H 1.832 3.274 1.468", "H -1.073 4.050 1.124", "H 2.605 -0.516 2.214", "H 1.258 1.239 2.467"], "saddle 3": ["O -2.354 2.862 -0.415", "Si -1.918 1.329 -0.893", "O -2.965 1.083 -2.142", "Si 0.293 1.368 -1.697", "Si 1.697 2.799 -0.461", "Si 2.979 1.798 1.229", "Si 4.099 -0.035 0.289", "Si 2.516 -1.658 -0.311", "Si 1.182 -0.785 -2.037", "Si 1.301 -2.275 1.600", "Si 0.029 -0.461 2.393", "Si 1.665 1.102 3.044", "O -4.579 -0.216 1.348", "O -2.119 0.219 0.271", "O -3.145 -1.493 -2.996", "O -2.352 -2.371 -0.533", "H -4.795 -1.122 1.081", "H -3.053 0.158 -2.489", "H 0.225 1.992 -3.056", "H 2.641 3.450 -1.417", "H 0.863 3.891 0.120", "H 3.985 2.810 1.677", "H 4.891 0.396 -0.899", "H 5.061 -0.608 1.275", "H 3.230 -2.843 -0.879", "H 0.068 -1.728 -2.340", "H 2.038 -0.733 -3.260", "H 2.292 -2.847 2.565", "H 0.415 -3.416 1.210", "H -0.509 -0.959 3.717", "H 2.610 0.598 4.089", "H 1.042 2.330 3.628", "H -3.684 -0.051 0.956", "H -1.213 0.025 1.155", "H -2.217 -1.444 -0.207", "H -4.061 -1.769 -3.156", "H -2.887 -1.932 -2.146", "H -1.812 3.286 0.267", "H -1.462 -2.752 -0.580"], "the products' complex": ["O -0.606 4.280 1.439", "Si -1.112 2.741 1.802", "O -0.274 2.014 2.942", "Si -1.057 1.441 -0.165", "Si -2.435 -0.451 -0.003", "Si -2.259 -1.893 -1.864", "Si -0.818 -0.981 -3.476", "Si 1.301 -0.634 -2.528", "Si 1.143 0.790 -0.652", "Si 2.162 -2.694 -1.811", "Si 0.728 -3.565 -0.171", "Si -1.382 -3.941 -1.128", "O 2.332 2.331 2.855", "O -2.705 3.055 2.203", "O 2.122 4.373 1.068", "O 0.062 -0.592 3.273", "H 0.363 4.373 1.266", "H 0.587 -2.561 0.920", "H -1.547 2.181 -1.369", "H -3.854 -0.012 0.128", "H -2.107 -1.226 1.225", "H -3.606 -2.114 -2.467", "H -0.709 -1.904 -4.641", "H -1.368 0.311 -3.974", "H 2.209 -0.033 -3.549", "H 1.732 0.092 0.525", "H 1.980 1.999 -0.903", "H 3.534 -2.507 -1.261", "H 2.250 -3.662 -2.941", "H 1.280 -4.813 0.425", "H -1.231 -4.893 -2.265", "H -2.304 -4.558 -0.134", "H 1.335 2.177 2.901", "H -3.229 2.295 2.496", "H 2.695 1.520 2.469", "H 2.326 4.032 0.184", "H 2.315 3.617 1.682", "H 0.237 -0.972 2.399", "H -0.093 0.384 3.103"]}, "run_times": ["search by a learned potential (OrbMol-v2) plus a model of solvation (39 atoms): 760 s on 32 vCPUs (Intel Xeon).", "convergence of saddles, with the descents to their ends, by B3LYP-D4 in C-PCM water, in PySCF, 6 runs (39 atoms): 1,667 to 2,800 s each on 32 vCPUs (AMD EPYC, Intel Xeon).", "relaxation of the lowest candidates by B3LYP-D4 in C-PCM water, in PySCF, 4 runs (39 atoms): 1,381 to 1,620 s each on 32 vCPUs (AMD EPYC, Intel Xeon).", "vibrations by B3LYP-D4 in C-PCM water, in PySCF, 16 runs (28 to 39 atoms): 949 to 2,406 s each on 32 vCPUs (AMD EPYC, Intel Xeon).", "search by a learned potential (OrbMol-v2) plus a model of solvation, 3 runs (11 to 31 atoms): 92 to 358 s each on 16 vCPUs (AMD EPYC, Intel Xeon).", "relaxation of the lowest candidates by B3LYP-D4 in C-PCM water, in PySCF, 2 runs (28 to 31 atoms): 405 to 1,045 s each on 16 vCPUs (AMD EPYC, Intel Xeon).", "relaxation of the lowest candidates by B3LYP-D4 in C-PCM water, in PySCF, 2 runs (3 to 11 atoms): 17 to 108 s each on 4 vCPUs (AMD EPYC).", "vibrations by B3LYP-D4 in C-PCM water, in PySCF, 2 runs (3 to 11 atoms): 7 to 101 s each on 4 vCPUs (AMD EPYC).", "search by a learned potential (OrbMol-v2) plus a model of solvation (3 atoms): 10 s on 4 vCPUs (AMD EPYC).", "def2-TZVPD single points in PySCF, in four functionals in SMD water, and in ωB97M-V also in C-PCM and a vacuum, 7 runs (39 atoms): 906 to 1,600 s each on 16 vCPUs (AMD EPYC, Intel Xeon).", "def2-TZVPD single points in PySCF, in four functionals in SMD water, and in ωB97M-V also in C-PCM and a vacuum, 2 runs (28 to 31 atoms): 810 to 1,056 s each on 8 vCPUs (Intel Xeon).", "def2-TZVPD single points in PySCF, in four functionals in SMD water, and in ωB97M-V also in C-PCM and a vacuum, 2 runs (3 to 11 atoms): 18 to 74 s each on 4 vCPUs (AMD EPYC)."]}